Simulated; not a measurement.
{"series": "B_Se in monolayer WSe₂", "what_changes": "the biaxial strain", "about": "These values are gathered from the members' own records, and the series may have further members that aren't given here. A pair of members is compared in the methods that have both. The methods disagree on it if two put it in opposite orders, each by more than any stated margin, and it's otherwise too close to tell if one is within that margin. Signs are counted likewise. A percentage is null where the mean size is within the margin. Agreement between methods doesn't show that they're right.", "quantities": [{"quantity": "the neutral defect's formation energy, with every element from its own phase, in eV", "methods_and_checks": ["Plane-wave DFT, of single defects or pairs in free-standing monolayers, in cells of 72 to 252 sites at Γ, with no spin–orbit coupling. Each charge's lowest shape and spin was searched for, and charged cells are corrected to a lone defect. HSE06, r²SCAN+rVV10 and rev-vdW-DF2 are relaxed on their own lattices. The screened hybrid, whose exact exchange follows the sheet's screening, is a single point on HSE06's structure. X_Y is X on a site of Y, v a vacancy, ad an adatom and i an interstitial. The levels missed their lab check, by about 15% of the gap against 12 that were measured on substrates, and ordered those no better than chance. HSE06's type of doping was right in 24 of 26 cases. No formation energy was checked against a measurement."], "members": [{"member": "-2%", "HSE06": 3.53, "r²SCAN+rVV10": 3.41, "rev-vdW-DF2": 3.23}, {"member": "0%", "HSE06": 3.54, "r²SCAN+rVV10": 3.43, "rev-vdW-DF2": 3.27}, {"member": "+2%", "HSE06": 3.52, "r²SCAN+rVV10": 3.41, "rev-vdW-DF2": 3.27}, {"member": "+4%", "HSE06": 3.47, "r²SCAN+rVV10": 3.36, "rev-vdW-DF2": 3.25}], "agreement": {"margin": 0.1, "all methods": {"on_each_member's_sign": {"agree": 4, "disagree": 0}, "on_each_pair's_order": {"agree": 0, "disagree": 0, "too_close_to_tell": 6}}, "r²SCAN+rVV10 against HSE06": {"on_each_member's_sign": {"agree": 4, "disagree": 0}, "on_each_pair's_order": {"agree": 0, "disagree": 0, "too_close_to_tell": 6}, "mean_difference": -0.112, "mean_absolute_difference_as_percent_of_the_mean_size": 3.2, "mean_absolute_difference_in_changes_between_members_as_percent_of_their_mean_size": null}, "rev-vdW-DF2 against HSE06": {"on_each_member's_sign": {"agree": 4, "disagree": 0}, "on_each_pair's_order": {"agree": 0, "disagree": 0, "too_close_to_tell": 6}, "mean_difference": -0.26, "mean_absolute_difference_as_percent_of_the_mean_size": 7.4, "mean_absolute_difference_in_changes_between_members_as_percent_of_their_mean_size": null}}}, {"quantity": "the (+1/0) level, in eV above the middle of each method's own gap", "methods_and_checks": ["Plane-wave DFT, of single defects or pairs in free-standing monolayers, in cells of 72 to 252 sites at Γ, with no spin–orbit coupling. Each charge's lowest shape and spin was searched for, and charged cells are corrected to a lone defect. HSE06, r²SCAN+rVV10 and rev-vdW-DF2 are relaxed on their own lattices. The screened hybrid, whose exact exchange follows the sheet's screening, is a single point on HSE06's structure. X_Y is X on a site of Y, v a vacancy, ad an adatom and i an interstitial. The levels missed their lab check, by about 15% of the gap against 12 that were measured on substrates, and ordered those no better than chance. HSE06's type of doping was right in 24 of 26 cases. No formation energy was checked against a measurement."], "members": [{"member": "-2%", "note": "HSE06's gap is 2.15 eV.", "HSE06": -1.19, "screened hybrid": -1.16, "r²SCAN+rVV10": -1.1, "rev-vdW-DF2": -0.99}, {"member": "0%", "note": "HSE06's gap is 2.08 eV.", "HSE06": -1.15, "screened hybrid": -1.11, "r²SCAN+rVV10": -1.05, "rev-vdW-DF2": -1.0}, {"member": "+2%", "note": "HSE06's gap is 1.79 eV.", "HSE06": -1.0, "screened hybrid": -0.96, "r²SCAN+rVV10": -0.9, "rev-vdW-DF2": -0.86}, {"member": "+4%", "note": "HSE06's gap is 1.49 eV.", "HSE06": -0.89, "screened hybrid": -0.87, "r²SCAN+rVV10": -0.85, "rev-vdW-DF2": -0.77}], "agreement": {"margin": 0.1, "all methods": {"on_each_member's_sign": {"agree": 4, "disagree": 0}, "on_each_pair's_order": {"agree": 4, "disagree": 0, "too_close_to_tell": 2}}, "screened hybrid against HSE06": {"on_each_member's_sign": {"agree": 4, "disagree": 0}, "on_each_pair's_order": {"agree": 4, "disagree": 0, "too_close_to_tell": 2}, "mean_difference": 0.0325, "mean_absolute_difference_as_percent_of_the_mean_size": 3.1, "mean_absolute_difference_in_changes_between_members_as_percent_of_their_mean_size": 6.7}, "r²SCAN+rVV10 against HSE06": {"on_each_member's_sign": {"agree": 4, "disagree": 0}, "on_each_pair's_order": {"agree": 4, "disagree": 0, "too_close_to_tell": 2}, "mean_difference": 0.0825, "mean_absolute_difference_as_percent_of_the_mean_size": 7.8, "mean_absolute_difference_in_changes_between_members_as_percent_of_their_mean_size": 18.1}, "rev-vdW-DF2 against HSE06": {"on_each_member's_sign": {"agree": 4, "disagree": 0}, "on_each_pair's_order": {"agree": 4, "disagree": 0, "too_close_to_tell": 2}, "mean_difference": 0.152, "mean_absolute_difference_as_percent_of_the_mean_size": 14.4, "mean_absolute_difference_in_changes_between_members_as_percent_of_their_mean_size": 23.8}}}, {"quantity": "the (0/-1) level, in eV above the middle of each method's own gap", "methods_and_checks": ["Plane-wave DFT, of single defects or pairs in free-standing monolayers, in cells of 72 to 252 sites at Γ, with no spin–orbit coupling. Each charge's lowest shape and spin was searched for, and charged cells are corrected to a lone defect. HSE06, r²SCAN+rVV10 and rev-vdW-DF2 are relaxed on their own lattices. The screened hybrid, whose exact exchange follows the sheet's screening, is a single point on HSE06's structure. X_Y is X on a site of Y, v a vacancy, ad an adatom and i an interstitial. The levels missed their lab check, by about 15% of the gap against 12 that were measured on substrates, and ordered those no better than chance. HSE06's type of doping was right in 24 of 26 cases. No formation energy was checked against a measurement."], "members": [{"member": "-2%", "note": "HSE06's gap is 2.15 eV.", "HSE06": -0.34, "screened hybrid": -0.3, "r²SCAN+rVV10": -0.27, "rev-vdW-DF2": -0.2}, {"member": "0%", "note": "HSE06's gap is 2.08 eV.", "HSE06": -0.31, "screened hybrid": -0.26, "r²SCAN+rVV10": -0.23, "rev-vdW-DF2": -0.23}, {"member": "+2%", "note": "HSE06's gap is 1.79 eV.", "HSE06": -0.15, "screened hybrid": -0.11, "r²SCAN+rVV10": -0.08, "rev-vdW-DF2": -0.1}, {"member": "+4%", "note": "HSE06's gap is 1.49 eV.", "HSE06": -0.05, "screened hybrid": -0.01, "r²SCAN+rVV10": -0.02, "rev-vdW-DF2": -0.02}], "agreement": {"margin": 0.1, "all methods": {"on_each_member's_sign": {"agree": 2, "disagree": 0, "too_close_to_tell": 2}, "on_each_pair's_order": {"agree": 3, "disagree": 0, "too_close_to_tell": 3}}, "screened hybrid against HSE06": {"on_each_member's_sign": {"agree": 3, "disagree": 0, "too_close_to_tell": 1}, "on_each_pair's_order": {"agree": 4, "disagree": 0, "too_close_to_tell": 2}, "mean_difference": 0.0425, "mean_absolute_difference_as_percent_of_the_mean_size": 20.0, "mean_absolute_difference_in_changes_between_members_as_percent_of_their_mean_size": 2.9}, "r²SCAN+rVV10 against HSE06": {"on_each_member's_sign": {"agree": 2, "disagree": 0, "too_close_to_tell": 2}, "on_each_pair's_order": {"agree": 4, "disagree": 0, "too_close_to_tell": 2}, "mean_difference": 0.0625, "mean_absolute_difference_as_percent_of_the_mean_size": 29.4, "mean_absolute_difference_in_changes_between_members_as_percent_of_their_mean_size": 14.6}, "rev-vdW-DF2 against HSE06": {"on_each_member's_sign": {"agree": 2, "disagree": 0, "too_close_to_tell": 2}, "on_each_pair's_order": {"agree": 3, "disagree": 0, "too_close_to_tell": 3}, "mean_difference": 0.075, "mean_absolute_difference_as_percent_of_the_mean_size": 35.3, "mean_absolute_difference_in_changes_between_members_as_percent_of_their_mean_size": 35.0}}}]}